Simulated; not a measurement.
{"formula": "CdBeSe2", "space_group": "I-42d", "property": "Seebeck coefficient against doping and temperature", "of": {"carriers": "holes"}, "method": {"name": "Boltzmann equation at a constant relaxation time, on r²SCAN's bands with spin–orbit coupling", "program": "The DFT code and BoltzTraP2 26.3.1", "known_error": "In our only tests with gaps over 1 eV in r²SCAN, on three oxides and TiCoSb, whose gaps reach 2.2 eV, it fell short of all 14 measured coefficients, typically by a third."}, "notes": ["BoltzTraP2 interpolated the bands from 146 k-points that symmetry leaves distinct, and misses further points near the edges by about 1 meV.", "Each mass is that of one parabolic band with as many holes and the same conductivity or Seebeck coefficient.", "The values without an axis are for grains of all orientations side by side.", "While one sign of carrier conducts, the coefficient depends on how the relaxation time changes with energy, and not on its length. The second set of values has scattering in proportion to the density of states, which in doped crystals missed measurements by more, nearly always falling short, and sometimes had the wrong sign.", "Doping only moves the Fermi level in the static crystal's bands, which is crude at 10²¹ per cm³. Phonon drag and polarons are left out, and whether the crystal can be so doped or so heated isn't calculated.", "The remaining notes are on the crystal's structure and ground state.", "The gap in r²SCAN is typically 20 to 30% too narrow, by our tests."], "structure": {"cell": {"a": 5.731, "c": 10.8}, "sites": [["Cd", "4a", 0, 0, 0], ["Be", "4b", 0, 0, 0.5], ["Se", "8d", 0.3088, 0.25, 0.125]], "relaxed_in": "r²SCAN", "starting_structure": "a calculated one from the Alexandria database"}, "values": {"net_doping_per_cm3": [1e+18, 1e+19, 1e+20, 1e+21], "seebeck_coefficient_microvolt_per_K": {"300 K": [481, 293, 143, 51], "600 K": [615, 418, 234, 97], "900 K": [687, 489, 297, 135]}, "seebeck_coefficient_with_scattering_by_density_of_states_microvolt_per_K": {"300 K": [367, 185, 71, 13], "600 K": [504, 310, 141, 32], "900 K": [581, 384, 198, 55]}, "seebeck_coefficient_by_axis_microvolt_per_K": {"a": {"300 K": [493, 303, 145, 50], "600 K": [618, 421, 235, 96], "900 K": [687, 489, 297, 134]}, "c": {"300 K": [460, 275, 139, 53], "600 K": [609, 414, 234, 100], "900 K": [687, 489, 298, 137]}}, "conductivity_over_relaxation_time_1e18_per_ohm_m_s": {"300 K": [0.04, 0.39, 3.6, 28], "600 K": [0.034, 0.34, 3.3, 27], "900 K": [0.03, 0.3, 2.9, 24]}, "conductivity_over_relaxation_time_by_axis_1e18_per_ohm_m_s": {"a": {"300 K": [0.037, 0.37, 3.6, 28], "600 K": [0.034, 0.34, 3.3, 27], "900 K": [0.03, 0.3, 2.9, 24]}, "c": {"300 K": [0.045, 0.43, 3.6, 29], "600 K": [0.035, 0.35, 3.3, 27], "900 K": [0.03, 0.3, 2.9, 25]}}, "fermi_level_below_the_valence_band_top_eV": {"300 K": [-0.07, -0.01, 0.08, 0.26], "600 K": [-0.22, -0.1, 0.04, 0.24], "900 K": [-0.4, -0.22, -0.03, 0.21]}, "conductivity_mass_in_electron_masses": {"300 K": [0.71, 0.73, 0.79, 0.99], "600 K": [0.82, 0.83, 0.86, 1.0], "900 K": [0.95, 0.95, 0.97, 1.2]}, "seebeck_mass_in_electron_masses": {"300 K": [0.91, 0.96, 1.2, 1.7], "600 K": [1.3, 1.3, 1.4, 1.7], "900 K": [1.5, 1.5, 1.5, 1.8]}, "highest_power_factor_over_relaxation_time_1e10_W_per_m_K2_s": {"300 K": 7.9, "600 K": 26, "900 K": 44}, "doping_at_that_power_factor_per_cm3": {"300 K": 3e+20, "600 K": 7e+20, "900 K": 9e+20}, "seebeck_coefficient_at_that_power_factor_microvolt_per_K": {"300 K": 96, "600 K": 111, "900 K": 142}, "with_a_coefficient_of_at_least_100_microvolt_per_K": {"highest_power_factor_over_relaxation_time_1e10_W_per_m_K2_s": {"300 K": 7.9}, "doping_at_that_power_factor_per_cm3": {"300 K": 2e+20}, "seebeck_coefficient_at_that_power_factor_microvolt_per_K": {"300 K": 101}}, "gap_of_these_bands_eV": 2.23}, "ground_state": {"method": "r²SCAN", "program": "dft", "energy_above_hull_meV_per_atom": 29, "magnetic_order": "none"}, "notes_on_the_results": {"notes": ["The bands have a gap of 2.23 eV, against a gap of 2.33 eV without spin–orbit coupling.", "Within 0.3 eV of their top, the valence bands have maxima at Γ (one valley) and at Γ (one valley, 0.07 eV lower).", "The highest power factor is sought among the dopings of 10¹⁷ to 10²¹ per cm³ that give the coefficient the carriers' own sign, and leave the Fermi level within 0.5 eV of the gap. At 300 K its coefficient is under 100 μV/K in size, so the carriers' own conduction of heat would leave a poor thermoelectric."]}, "run_times": {"this_property": ["r²SCAN+SOC single point with band energies, 3 runs (8 atoms, 75 k-points): from 13 s (bands at 30 k-points) to 21 s (bands at 67 k-points) on 16 vCPUs (AMD EPYC), summing to 53 s.", "r²SCAN+SOC single point with band energies (8 atoms, 75 k-points, bands at 3 k-points): 18 s on 4 vCPUs (AMD EPYC).", "BoltzTraP2, band interpolation and Boltzmann transport (8 atoms, 14 bands, 146 irreducible k-points): 13 s on 4 vCPUs (AMD EPYC).", "BoltzTraP2, band interpolation and search for valleys (8 atoms, 14 bands, 146 irreducible k-points): 9 s on 4 vCPUs (AMD EPYC).", "Together these used 17 vCPU-minutes."]}}